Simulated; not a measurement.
{"formula": "Sr0.7Ba2.3V2O8", "space_group": "R-3m", "property": "random alloy", "of": {"alloy": "(Sr1-xBax)3V2O8", "x": 0.767}, "method": {"name": "r²SCAN on a special quasirandom cell of 130 atoms, at 0 K and without the entropy of mixing; the gap is HSE06's without spin–orbit coupling, self-consistent on one k-point, plus what a dense mesh adds in the end members, and with degenerate band edges averaged", "program": "The DFT code, and icet 4.0 for the arrangement", "known_error": "In our tests on 35 oxides of early transition metals to which it gave over 4 eV, HSE06's gap was always wider than the measured one, mostly an edge of absorption, by 1.0 eV on average; in 15 alloys, mostly of tetrahedral semiconductors, its bowing was 0.2 eV off on average."}, "notes": ["A point with no name holds a band edge of an end member, and in the alloy may lie on a valley's slope.", "In our tests two codes' mixing energies differed by up to 1.3 meV per atom, which here would be 0.03 eV in the interaction parameter.", "The distances are means over each shared site's 6 or 10 nearest atoms.", "Sr is spread evenly over 2 kinds of site, though real atoms may prefer one.", "The formation energy is relative to bcc Ba, fcc Sr (ferromagnetic in r²SCAN, unlike the real metal; the moments lower that metal by about 8 meV per Sr atom), bcc V and O₂ molecules.", "Coordinates of k are in the reciprocal axes of the conventional cell."], "structure": {"cell": {"a": 5.754, "c": 21.045}, "sites": [[{"Sr": 0.233, "Ba": 0.767}, "3a", 0, 0, 0], [{"Sr": 0.233, "Ba": 0.767}, "6c", 0, 0, 0.2046], ["V", "6c", 0, 0, 0.407], ["O", "6c", 0, 0, 0.3266], ["O", "18h", 0.1618, 0.8382, 0.5656]], "relaxed_in": "r²SCAN", "starting_structure": "one between the relaxed Sr3V2O8 and Ba3V2O8, both begun in the structure of Sr3V2O8, which is a measured one from the Crystallography Open Database"}, "values": {"band_gap_eV": 5.35, "band_gap_with_spin_orbit_eV": 5.34, "gap_type": "indirect", "valence_top_at": "zone-boundary point k = (0, 0, 1.5)", "conduction_bottom_at": "zone-boundary point k = (0.5, 0, 0.5)", "least_direct_gap_eV": 5.58, "gaps_to_the_conduction_edge_at_other_points_eV": {"near k = (0.38, 0, 1.13)": 5.44, "Γ": 5.63}, "bowing_at_this_x_eV": 0.06, "end_members_gaps_in_this_structure_eV": {"Sr3V2O8": 5.29, "Ba3V2O8": 5.38}, "mixing_energy_meV_per_atom": 6.0, "interaction_parameter_eV_per_shared_site": 0.145, "formation_energy_eV_per_atom": -3.135, "density_g_per_cm3": 5.01, "volume_Å3_per_atom": 15.47, "volume_above_vegards_law_percent": 0.2, "mean_nearest_neighbour_distances_Å": {"Sr–O": 2.77, "Ba–O": 2.84}}, "ground_state": {"method": "r²SCAN", "program": "dft", "energy_above_hull_meV_per_atom": 6}, "notes_on_the_results": {"notes": ["The structure is the supercell's average, in Sr3V2O8's symmetry, and the atoms lie up to 0.30 Å from its sites. A learned potential took the relaxation's first steps, and DFT finished it."]}, "run_times": {"this_property": ["r²SCAN single point, 3 runs (13 atoms): from 5 s (245 k-points) to 9 s (80 k-points) on 4 vCPUs, summing to 23 s.", "r²SCAN relaxation (13 atoms, 4×4×4 k-mesh, 7 steps): 12 s on 4 vCPUs (AMD EPYC).", "r²SCAN single point with band energies, 4 runs (13 atoms): from 5 s (4×4×4 k-mesh, bands at 11 k-points) to 6 s (4×4×4 k-mesh, bands at 44 k-points) on 4 vCPUs, summing to 22 s.", "The learned potential PET-OMat, first guess at the structure, which DFT may not use (13 atoms): 11 s on 4 vCPUs (AMD EPYC).", "r²SCAN single point, 3 runs (13 atoms): from 8 s (196 k-points) to 13 s (80 k-points) on 4 vCPUs (AMD EPYC), summing to 30 s.", "r²SCAN relaxation (13 atoms, 50 k-points, 6 steps): 10 s on 4 vCPUs (AMD EPYC).", "r²SCAN relaxation (130 atoms, 2×2×2 k-mesh, 8 steps): 2.8 min on 16 vCPUs (AMD EPYC).", "r²SCAN single point with band energies, 4 runs (13 atoms): from 7 s (10 k-points, bands at 4 k-points) to 11 s (4×4×4 k-mesh, bands at 38 k-points) on 4 vCPUs (AMD EPYC), summing to 39 s.", "r²SCAN single point with band energies (130 atoms, 1 k-point, bands at 8 k-points): 58 s on 16 vCPUs (AMD EPYC).", "The learned potential PET-MAD, relaxations of the shaken end members, with the choice of their supercell (130 atoms): 3.1 min on 4 vCPUs (AMD EPYC).", "HSE06 single point with band energies, 2 runs (13 atoms, bands at 4 k-points): 14 s (36 k-points) and 27 s (10 k-points) on 16 vCPUs (AMD EPYC).", "HSE06 single point with band energies, 2 runs (13 atoms, bands at 4 k-points): 12 s (25 k-points) and 27 s (10 k-points) on 16 vCPUs (AMD EPYC).", "icet and the learned potential PET-MAD, search for a special quasirandom structure, and its relaxation to start DFT from (130 atoms): 3.7 min on 4 vCPUs (AMD EPYC).", "r²SCAN+SOC single point with band energies (13 atoms, 10 k-points, bands at 4 k-points): 10 s on 4 vCPUs (Intel Xeon).", "r²SCAN+SOC single point with band energies (13 atoms, 10 k-points, bands at 4 k-points): 15 s on 4 vCPUs (AMD EPYC).", "HSE06 single point with unfolded bands (130 atoms, 1 k-point, bands at 4 k-points): 68 min on 16 vCPUs (AMD EPYC).", "Together these used 20 vCPU-hours.", "Its runs, timed or not, include those on its pure end members."]}}